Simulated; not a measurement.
{"formula": "TiV3O8", "space_group": "P1", "property": "a calculation that gave no result", "of": {"calculation": "magnetocrystalline anisotropy", "settings": {"functional": "r2SCAN", "self-consistent": false}}, "method": {"name": "magnetocrystalline anisotropy, for the crystal as relaxed in r²SCAN+U (U = 1.4 eV on Ti and 1 eV on V)", "program": "dft"}, "notes": ["The remaining notes are on the crystal's structure and ground state.", "r²SCAN+U can choose the wrong magnetic order, or give one to a crystal that really has none.", "A U can give moments to a compound with one d electron that really has none, as it does the metal SrVO₃, and VO₂, whose ions really pair.", "With a U, an order of the d orbitals can distort a crystal far more than it really does."], "caution": "The crystal's structure or ground state is in some doubt; see the notes after the results.", "structure": {"cell": {"a": 3.714, "b": 6.357, "c": 6.435, "alpha": 106.58, "beta": 90.34, "gamma": 106.38}, "sites": [["Ti", "1a", 0, 0, 0], ["V", "1a", 0.6229, 0.2362, 0.4536], ["V", "1a", 0.6591, 0.4167, 0.0373], ["V", "1a", 0.9659, 0.826, 0.4168], ["O", "1a", 0.0811, 0.1506, 0.379], ["O", "1a", 0.177, 0.3559, 0.0197], ["O", "1a", 0.459, 0.8956, 0.4206], ["O", "1a", 0.5468, 0.0936, 0.0658], ["O", "1a", 0.6798, 0.35, 0.7205], ["O", "1a", 0.7619, 0.5063, 0.3513], ["O", "1a", 0.8705, 0.7329, 0.0925], ["O", "1a", 0.9458, 0.8861, 0.72]], "relaxed_in": "r²SCAN+U (U = 1.4 eV on Ti and 1 eV on V)", "starting_structure": "a calculated one from the Materials Project"}, "ground_state": {"method": "r²SCAN+U", "program": "dft", "energy_above_hull_meV_per_atom": 22, "magnetic_order": "ferromagnetic", "kind_of_order_is_decided_in_this_method": false}, "notes_on_the_results": {"notes": ["The anisotropy is not settled, since r²SCAN loses the gap that the crystal has in its ground state; and since the spins' response to spin–orbit coupling could not be solved in second variation. The finest k-mesh has 300 points, with a smearing of 0.1 eV.", "The remaining notes are on the crystal's structure and ground state.", "The crystal's relaxation began in space group Cm with 12 atoms in the primitive cell, and didn't keep that symmetry.", "The magnetic order is undecided, since the lowest states are too close to rank with confidence.", "The gap depends on the order: in r²SCAN+U and on the same k-points, another state, with opposed spins and no net moment, has a gap that is 0.24 eV wider."]}, "run_times": {"this_calculation": ["r²SCAN single point with force-theorem magnetic anisotropy, stopped by an error (12 atoms, 128 k-points, spin-polarised): 55 s on 16 vCPUs (AMD EPYC).", "r²SCAN single point, 2 runs (12 atoms, spin-polarised): 32 s (128 k-points) and 76 s (300 k-points) on 16 vCPUs (AMD EPYC).", "pymatgen, Ewald sums of magnetic dipoles: 1 s on 4 vCPUs (AMD EPYC).", "Together these used 44 vCPU-minutes."]}}